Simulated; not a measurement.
{"material": "amorphous SiO₂/largely crystalline HfO₂ with an oxide layer of 50% Ba and 50% Te", "family": "dipole layers between amorphous silica and largely crystalline hafnia", "design": {"dopant": "Te", "codopant": "Ba", "share": 50}, "added_cations_1e14_per_cm2": {"Ba": 3.63, "Te": 3.63}, "method": "Learned potentials made this structure. NEP89 quenched the two films, and PET-MAD relaxed them, and then, with every mass set to 25 u, melted the middle of the stack at 5000 K, held it at 3200 K for 4.5 ps, cooled it to 1400 K in 9 ps and then to 100 K, and relaxed it. r²SCAN at 500 eV (PAW, Γ point, dipole correction) then relaxed it for up to 12 steps, towards 0.12 eV/Å. Atoms tagged 0 stayed where the potentials put them, and those tagged 2 moved as one body. The undoped stacks' and crystalline oxides' values were calculated beforehand in the DFT code, with the same PAW files. A threshold shift is the vacuum step of a blank, which is the same stack with a layer of HfO₂, less this stack's.", "check_against_measurements": "This method missed its check: for six elements, differences between mean shifts were 0.32 V off, where 0.25 was allowed and predicting no change gives 0.44. That supports a large change's direction, and not its size. The other quantities are unchecked. No measured shift was compared for Ba. No measured shift was compared for Te.", "limits": "There is no silicon channel, gate metal or fixed charge, and the layer was put at the interface by hand. The potentials have no explicit long-range electrostatics. PET-MAD's energies favour large dipoles more than r²SCAN's do, so it probably exaggerates differences between layers. The slab's free faces can set its gap. The melt's height is fixed by an assumed volume for each oxide, which the added thickness mostly repeats.", "note": "This is one small glass. Its step scatters from glass to glass by 0.6 to 1.2 V, depending on the layer, so only the mean of many is a prediction. A state's shares are as the DFT code divides it among the atoms, and another division would give other shares.", "zero_of_the_shifts": "The blank only adds HfO₂ to HfO₂, which should shift nothing, yet its vacuum step lies 0.26 ± 0.05 V from that of the stack with no layer, for an unknown cause. So the zero of these shifts is unsure by about that much, and those from the blank were mostly more negative than the measured ones.", "threshold_shift_of_all_cells_V": {"mean": -1.042, "standard_error": 0.08, "cells": 127, "mean_from_the_stack_with_no_layer": -0.766}, "r2SCAN": {"vacuum_step_hafnia_less_silica_eV": -0.615, "slab_gap_eV": 3.477, "highest_filled_state_shares": {"Si": 0.0, "O": 0.95, "Hf": 0.05, "Te": 0.0, "Ba": 0.0}, "lowest_empty_state_shares": {"Si": 0.0, "O": 0.43, "Hf": 0.06, "Te": 0.5, "Ba": 0.01}, "threshold_shift_V": -1.163, "largest_force_left_eV_per_angstrom": 0.109, "dopants": {"Ba": {"effective_coordination_number": 5.94, "oxygen_bond_angstrom": 2.738, "share_of_its_oxygens_on_Si": 0.43, "share_of_its_oxygens_on_Hf": 0.48}, "Te": {"effective_coordination_number": 2.99, "oxygen_bond_angstrom": 1.889, "share_of_its_oxygens_on_Si": 0.17, "share_of_its_oxygens_on_Hf": 0.67}}, "Si_O_Si_bridges": 44, "oxygens_on_one_Si": 8, "O_O_bonds": 0}, "structure_from_the_learned_potentials": {"cell_angstrom": [10.5, 10.5, 30.0], "elements": "Si O O Si O O O O O O O O O O Si O O O O Si O Si O Si O O O Si O O Si O Si Si O O O O O Si O O Si Si Si Si Si O O O O O O Si Si O O O Si Si Si Si O O O O O O Si Si O O O O O Hf O O Hf Hf O O O Hf Hf O Hf O Hf O O Hf O O O O O O O O O O Hf Hf O Hf O Hf Hf Hf O O Hf O O O O O O O O Hf O O O O O O Hf O O Hf O Hf Hf O Hf O Hf Hf Hf O O O Te Ba O O O O O O O Te O O O Ba O Te Te Ba Ba O", "tags": "01100000110010110111111101010010011001101110101111100110110000110000011012222112121222122211122222122121112111112111221112112121122211112221212211111111111111111111", "positions_angstrom": [[5.218, 5.362, 8.08], [3.023, 7.499, 11.42], [0.953, 3.076, 10.518], [4.324, 3.213, 6.192], [1.137, 1.319, 6.007], [6.629, 0.207, 6.21], [0.399, 10.289, 8.162], [4.559, 6.758, 7.521], [3.904, 8.933, 16.986], [1.772, 0.756, 10.565], [2.836, 3.386, 5.55], [2.194, 7.564, 6.737], [1.169, 8.588, 9.896], [7.838, 1.337, 8.327], [1.743, 3.791, 9.302], [8.952, 3.567, 9.489], [4.456, 1.588, 6.32], [9.151, 8.726, 10.029], [9.091, 6.058, 10.26], [10.402, 1.493, 14.166], [5.528, 5.029, 9.629], [4.587, 9.587, 9.497], [4.152, 10.378, 10.842], [4.47, 4.569, 10.803], [0.028, 6.51, 5.589], [5.504, 8.004, 12.812], [10.154, 7.907, 7.742], [1.567, 8.214, 11.413], [5.563, 3.87, 5.315], [4.366, 4.037, 7.614], [0.487, 1.629, 10.99], [4.326, 9.26, 6.369], [7.028, 4.199, 6.017], [9.687, 4.982, 9.19], [0.187, 7.47, 11.897], [3.38, 8.829, 8.733], [7.637, 2.713, 6.226], [5.331, 8.271, 10.227], [7.423, 8.698, 14.445], [1.472, 2.885, 6.286], [4.782, 5.852, 11.742], [7.156, 6.079, 14.084], [7.01, 7.537, 13.452], [0.607, 7.782, 6.419], [4.232, 2.515, 13.254], [0.201, 0.11, 6.54], [9.24, 7.453, 11.091], [4.685, 3.347, 11.85], [1.121, 2.04, 15.125], [0.304, 1.589, 12.589], [7.998, 7.642, 12.084], [1.792, 2.91, 7.878], [9.182, 0.542, 6.229], [4.661, 7.46, 11.527], [8.338, 2.051, 9.724], [9.522, 5.233, 7.638], [7.308, 2.063, 10.925], [3.124, 4.3, 9.967], [10.381, 8.952, 8.974], [7.81, 1.194, 6.725], [5.103, 0.162, 6.762], [3.623, 8.076, 7.308], [0.82, 5.111, 9.218], [9.639, 1.155, 10.253], [5.194, 0.178, 8.369], [0.514, 9.245, 5.705], [6.644, 5.122, 7.312], [0.252, 3.848, 5.813], [9.777, 5.136, 6.051], [2.81, 0.241, 11.68], [3.255, 1.266, 12.813], [8.309, 4.967, 5.33], [4.625, 7.05, 18.636], [5.363, 8.585, 22.86], [5.364, 5.866, 22.676], [1.866, 7.12, 24.257], [1.865, 5.867, 22.676], [1.835, 2.273, 19.061], [8.831, 6.129, 20.481], [5.361, 1.865, 24.249], [3.631, 7.294, 20.825], [3.611, 0.572, 24.614], [3.592, 9.996, 21.01], [7.112, 9.702, 23.146], [0.113, 4.458, 23.163], [1.86, 3.34, 22.867], [3.478, 8.755, 19.356], [7.11, 3.012, 24.683], [8.86, 1.865, 24.251], [8.863, 3.343, 22.87], [0.146, 9.989, 21.004], [3.558, 3.407, 19.284], [8.969, 2.156, 18.824], [7.112, 8.266, 24.679], [1.856, 0.616, 22.662], [8.867, 5.871, 22.682], [8.86, 0.618, 22.662], [1.865, 8.587, 22.859], [8.949, 7.513, 18.87], [0.111, 3.011, 24.685], [5.361, 0.614, 22.661], [8.802, 4.713, 19.037], [3.613, 4.455, 23.156], [1.837, 0.912, 20.567], [10.487, 9.028, 17.121], [5.29, 6.028, 20.53], [3.614, 8.268, 24.678], [1.838, 6.166, 20.556], [7.048, 3.484, 19.219], [0.21, 3.545, 19.242], [5.354, 9.78, 19.133], [3.633, 1.998, 20.789], [5.364, 7.118, 24.258], [7.13, 2.018, 20.632], [1.827, 7.54, 18.989], [0.057, 2.058, 20.768], [7.11, 0.57, 24.618], [3.616, 5.823, 24.63], [5.265, 2.13, 18.881], [5.378, 4.636, 19.027], [7.275, 0.364, 17.19], [3.614, 9.703, 23.142], [7.082, 4.764, 20.989], [3.634, 4.706, 20.989], [7.114, 5.824, 24.636], [1.887, 10.051, 19.057], [8.864, 8.589, 22.868], [8.947, 10.023, 19.131], [8.897, 0.887, 20.601], [5.363, 3.339, 22.864], [0.121, 5.824, 24.639], [1.86, 1.865, 24.25], [0.092, 4.768, 20.962], [5.356, 0.819, 20.518], [7.278, 8.876, 19.168], [7.146, 9.991, 20.987], [0.115, 9.705, 23.144], [0.108, 0.57, 24.619], [8.866, 7.122, 24.264], [0.155, 8.739, 19.287], [7.113, 4.457, 23.161], [0.069, 7.272, 20.774], [3.611, 3.012, 24.679], [0.118, 8.268, 24.678], [8.561, 1.68, 16.944], [7.402, 0.171, 12.802], [6.725, 8.006, 17.296], [7.304, 3.111, 17.069], [1.967, 9.506, 12.358], [6.947, 7.274, 20.391], [3.236, 3.21, 17.055], [0.509, 7.606, 14.864], [10.263, 10.392, 14.574], [5.006, 7.426, 16.827], [8.929, 2.132, 14.27], [1.908, 4.787, 19.104], [0.335, 3.681, 17.133], [8.878, 6.816, 16.215], [3.448, 3.389, 14.331], [1.017, 9.22, 15.559], [1.846, 3.721, 15.868], [4.919, 1.172, 16.473], [7.327, 3.839, 12.937], [5.628, 1.915, 13.82]]}, "structure_after_r2SCAN": {"cell_angstrom": [10.5, 10.5, 30.0], "elements": "Si O O Si O O O O O O O O O O Si O O O O Si O Si O Si O O O Si O O Si O Si Si O O O O O Si O O Si Si Si Si Si O O O O O O Si Si O O O Si Si Si Si O O O O O O Si Si O O O O O Hf O O Hf Hf O O O Hf Hf O Hf O Hf O O Hf O O O O O O O O O O Hf Hf O Hf O Hf Hf Hf O O Hf O O O O O O O O Hf O O O O O O Hf O O Hf O Hf Hf O Hf O Hf Hf Hf O O O Te Ba O O O O O O O Te O O O Ba O Te Te Ba Ba O", "tags": "01100000110010110111111101010010011001101110101111100110110000110000011012222112121222122211122222122121112111112111221112112121122211112221212211111111111111111111", "positions_angstrom": [[5.218, 5.362, 8.08], [2.961, 7.556, 11.47], [1.068, 3.169, 10.467], [4.324, 3.213, 6.192], [1.137, 1.319, 6.007], [6.629, 0.207, 6.21], [0.399, 10.289, 8.162], [4.559, 6.758, 7.521], [3.512, 9.718, 16.596], [1.767, 0.809, 10.553], [2.836, 3.386, 5.55], [2.194, 7.564, 6.737], [1.159, 8.61, 9.906], [7.838, 1.337, 8.327], [1.746, 3.909, 9.224], [8.906, 3.606, 9.52], [4.456, 1.588, 6.32], [9.124, 8.756, 9.991], [9.054, 6.086, 10.253], [10.204, 1.966, 13.991], [5.563, 5.053, 9.623], [4.572, 9.608, 9.5], [4.11, 10.393, 10.834], [4.388, 4.699, 10.711], [0.028, 6.51, 5.589], [5.406, 8.118, 12.82], [10.154, 7.907, 7.742], [1.506, 8.277, 11.444], [5.563, 3.87, 5.315], [4.366, 4.037, 7.614], [0.525, 1.752, 10.939], [4.326, 9.26, 6.369], [7.028, 4.199, 6.017], [9.646, 5.008, 9.193], [0.111, 7.536, 11.896], [3.38, 8.829, 8.733], [7.637, 2.713, 6.226], [5.298, 8.291, 10.225], [7.443, 8.849, 14.294], [1.472, 2.885, 6.286], [4.75, 5.928, 11.705], [7.02, 6.242, 14.074], [6.941, 7.665, 13.379], [0.607, 7.782, 6.419], [4.074, 2.733, 13.125], [0.201, 0.11, 6.54], [9.176, 7.501, 11.065], [4.484, 3.403, 11.645], [0.766, 2.559, 15.104], [0.392, 1.878, 12.529], [7.877, 7.593, 11.986], [1.792, 2.91, 7.878], [9.182, 0.542, 6.229], [4.597, 7.542, 11.537], [8.323, 2.058, 9.726], [9.522, 5.233, 7.638], [7.268, 2.046, 10.896], [3.089, 4.609, 9.786], [10.381, 8.952, 8.974], [7.81, 1.194, 6.725], [5.103, 0.162, 6.762], [3.623, 8.076, 7.308], [0.768, 5.185, 9.193], [9.68, 1.25, 10.226], [5.194, 0.178, 8.369], [0.514, 9.245, 5.705], [6.644, 5.122, 7.312], [0.252, 3.848, 5.813], [9.777, 5.136, 6.051], [2.787, 0.297, 11.683], [3.273, 1.315, 12.808], [8.309, 4.967, 5.33], [4.188, 7.933, 18.317], [4.906, 9.525, 22.494], [4.907, 6.806, 22.309], [1.409, 8.061, 23.891], [1.408, 6.807, 22.309], [1.381, 3.172, 18.689], [8.38, 7.026, 20.145], [4.904, 2.805, 23.883], [3.182, 8.23, 20.489], [3.154, 1.512, 24.247], [3.148, 10.926, 20.637], [6.655, 10.643, 22.78], [-0.344, 5.398, 22.797], [1.403, 4.28, 22.501], [3.037, 9.654, 19.004], [6.653, 3.953, 24.317], [8.403, 2.806, 23.885], [8.406, 4.284, 22.504], [-0.311, 10.924, 20.639], [3.107, 4.326, 18.93], [8.533, 3.046, 18.456], [6.655, 9.207, 24.313], [1.399, 1.557, 22.296], [8.41, 6.812, 22.316], [8.403, 1.558, 22.296], [1.408, 9.528, 22.493], [8.486, 8.404, 18.591], [-0.346, 3.952, 24.318], [4.904, 1.555, 22.295], [8.371, 5.631, 18.649], [3.156, 5.395, 22.79], [1.388, 1.819, 20.196], [10.051, 9.678, 16.856], [4.839, 6.951, 20.175], [3.158, 9.209, 24.312], [1.401, 7.08, 20.201], [6.584, 4.387, 18.863], [-0.232, 4.445, 18.898], [4.905, 10.71, 18.741], [3.179, 2.922, 20.419], [4.907, 8.059, 23.892], [6.692, 2.934, 20.27], [1.392, 8.437, 18.646], [-0.394, 2.983, 20.406], [6.653, 1.511, 24.252], [3.159, 6.764, 24.264], [4.835, 3.048, 18.543], [4.934, 5.552, 18.658], [6.871, 1.236, 16.683], [3.157, 10.644, 22.776], [6.641, 5.679, 20.614], [3.179, 5.638, 20.616], [6.657, 6.764, 24.27], [1.447, 10.947, 18.689], [8.407, 9.53, 22.502], [8.49, 10.93, 18.742], [8.452, 1.789, 20.23], [4.906, 4.28, 22.498], [-0.336, 6.765, 24.273], [1.403, 2.805, 23.884], [-0.372, 5.679, 20.594], [4.911, 1.731, 20.16], [6.835, 9.763, 18.801], [6.692, 10.912, 20.608], [-0.342, 10.646, 22.778], [-0.349, 1.511, 24.253], [8.409, 8.062, 23.898], [-0.298, 9.622, 18.962], [6.656, 5.398, 22.795], [-0.367, 8.179, 20.445], [3.154, 3.953, 24.313], [-0.339, 9.208, 24.312], [8.117, 2.594, 16.589], [7.222, 0.522, 13.072], [6.305, 8.822, 16.97], [6.875, 4.011, 16.733], [1.902, 9.587, 12.362], [6.477, 8.192, 20.051], [2.802, 4.103, 16.735], [0.276, 8.078, 14.796], [9.911, 10.897, 14.416], [4.61, 8.211, 16.512], [8.787, 2.696, 13.877], [1.446, 5.689, 18.749], [-0.07, 4.604, 16.717], [8.596, 7.197, 16.162], [3.163, 3.6, 14.088], [0.685, 9.744, 15.392], [1.425, 4.368, 15.507], [4.391, 1.916, 16.247], [7.204, 4.227, 12.535], [5.496, 2.341, 13.774]]}, "run_times": ["melt and quench of 2 cells with the learned potential PET-MAD, 64 runs (164 atoms): 2,436 to 5,922 s each on 4 vCPUs (AMD EPYC, Intel Xeon).", "r²SCAN relaxation, 127 runs (164 atoms): 134 to 1,048 s each on 16 vCPUs (AMD EPYC, Intel Xeon).", "HSE06 single point, 4 runs (164 atoms): 400 to 877 s each on 16 vCPUs (AMD EPYC, Intel Xeon)."]}